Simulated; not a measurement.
{"formula": "C5H16N2O10Te2V2", "space_group": "P-1", "property": "orbital make-up of the electronic states", "method": {"name": "r²SCAN+U+rVV10 (U = 1 eV on V), with Löwdin's projections of the states", "program": "our DFT code", "known_error": "In our tests on eleven compounds of Cr to Ni, VASP's U, which acts on other orbitals than our DFT code's, gave the d states 1 to 9 points more of the valence edge, in one made the lowest empty state another band's, and moved the d states' centre up by up to 0.4 eV and the anion's p down by up to 0.6 in the five where those were compared, while another choice of orbitals often changes a share by 10 to 60% of itself."}, "notes": ["Our DFT code projects the states on free atoms' orbitals, made orthogonal by Löwdin's method, and our own script averages over energy, so counts and shares are approximate.", "A shell's centre is the mean energy of the middle 80% of its filled states, over all its element's atoms, and its marks are the means around their 10% and 90% points. Its count includes its share of the bonds, so a formally empty shell has one too.", "What a shell has below the lowest energy that is counted, as in the 2s bands of N, O and F, is left out, so its count can be short.", "Energies are from the valence-band top, and states are counted down to −12 eV, or −17 for Te 5s. A shell may have gaps between its marks, so its centre is a mean and needn't be a level. Weight in a distant band can pull a mark far out, and the centre too.", "The U lowers the filled states of the shell that it acts on and raises the empty ones, so these figures depend on its size.", "The shares of the highest filled and the lowest empty state are means over any states that are degenerate with them. Those within 0.3 eV can differ, since a flatter band nearby can outweigh that state.", "The rest of the states lies in shells that aren't named, such as most elements' outer s, or in no orbital, as between the atoms. Most metals' empty p shells aren't projected on, so their neighbours' counts and shares take in part of that weight.", "These states are calculated without spin–orbit coupling, which would split Te 5p.", "The remaining notes are on the crystal's structure and ground state.", "In our tests on oxides, the gap in r²SCAN with a U missed measured ones by 0.5 eV on average, and was about as often too wide as too narrow."], "structure": {"cell": {"a": 7.457, "b": 8.887, "c": 11.384, "alpha": 93.3, "beta": 94.06, "gamma": 97.67}, "sites": [["N", "2i", 0.1797, 0.4498, 0.2518], ["N", "2i", 0.2917, 0.9618, 0.7907], ["H", "2i", 0.0175, 0.5004, 0.1068], ["H", "2i", 0.0428, 0.2583, 0.9928], ["H", "2i", 0.0724, -0.0006, 0.8875], ["H", "2i", 0.0983, 0.501, 0.3077], ["H", "2i", 0.1428, 0.3333, 0.2499], ["H", "2i", 0.2125, 0.6353, 0.1482], ["H", "2i", 0.2075, 0.2018, 0.0925], ["H", "2i", 0.2423, 0.2502, 0.8316], ["H", "2i", 0.236, 0.004, 0.7158], ["H", "2i", 0.2648, 0.844, 0.7815], ["H", "2i", 0.2707, 0.9712, 0.9742], ["H", "2i", 0.267, 0.4977, 0.9656], ["H", "2i", 0.3127, 0.4755, 0.2874], ["H", "2i", 0.4092, 0.4436, 0.0804], ["H", "2i", 0.4267, 0.2206, 0.9286], ["H", "2i", 0.4317, 0.9906, 0.796], ["V", "2i", 0.2456, 0.0027, 0.3002], ["V", "2i", 0.2947, 0.5317, 0.6483], ["C", "2i", 0.1623, 0.5138, 0.1344], ["C", "2i", 0.1898, 0.2683, 0.0155], ["C", "2i", 0.2198, 0.027, 0.8982], ["C", "2i", 0.2671, 0.4349, 0.0457], ["C", "2i", 0.2784, 0.1976, 0.9133], ["O", "2i", 0.0715, 0.4142, 0.6273], ["O", "2i", 0.1003, 0.1265, 0.2861], ["O", "2i", 0.1491, 0.8347, 0.3631], ["O", "2i", 0.1824, 0.1007, 0.5785], ["O", "2i", 0.2655, 0.6435, 0.7617], ["O", "2i", 0.2863, 0.3393, 0.4733], ["O", "2i", 0.3247, 0.9585, 0.1737], ["O", "2i", 0.3429, 0.6519, 0.5315], ["O", "2i", 0.4427, 0.0856, 0.3956], ["O", "2i", 0.4623, 0.4312, 0.6871], ["Te", "2i", 0.0239, 0.2323, 0.5199], ["Te", "2i", 0.4597, 0.2226, 0.5368]], "relaxed_in": "r²SCAN+U+rVV10 (U = 1 eV on V)", "starting_structure": "a measured one from the Crystallography Open Database"}, "values": {"filled_shells": {"N 2p": {"electrons_per_atom": 4.0, "centre_eV": -6.81, "lower_mark_eV": -8.9, "upper_mark_eV": -3.2}, "H 1s": {"electrons_per_atom": 0.6, "centre_eV": -5.16, "lower_mark_eV": -9.5, "upper_mark_eV": -1.9}, "V 3d": {"electrons_per_atom": 2.9, "centre_eV": -2.98, "lower_mark_eV": -4.9, "upper_mark_eV": -1.7}, "C 2p": {"electrons_per_atom": 3.1, "centre_eV": -4.16, "lower_mark_eV": -8.2, "upper_mark_eV": -1.9}, "O 2p": {"electrons_per_atom": 4.9, "centre_eV": -2.29, "lower_mark_eV": -5.1, "upper_mark_eV": -0.6}, "Te 5s": {"electrons_per_atom": 1.4, "centre_eV": -7.96, "lower_mark_eV": -10.4, "upper_mark_eV": -0.6}, "Te 5p": {"electrons_per_atom": 1.8, "centre_eV": -4.23, "lower_mark_eV": -5.7, "upper_mark_eV": -0.8}}, "shares_within_0.3_eV_of_the_valence_band_top_percent": {"O 2p": 75, "Te 5p": 10, "Te 5s": 9, "V 3d": 3, "the rest": 3}, "shares_within_0.3_eV_of_the_conduction_band_bottom_percent": {"V 3d": 64, "O 2p": 22, "Te 5p": 8, "H 1s": 1, "the rest": 5}, "shares_of_the_highest_filled_state_percent": {"O 2p": 71, "Te 5s": 12, "Te 5p": 11, "V 3d": 2, "the rest": 3}, "shares_of_the_lowest_empty_state_percent": {"V 3d": 65, "O 2p": 17, "Te 5p": 10, "the rest": 7}}, "ground_state": {"method": "r²SCAN+U+rVV10", "program": "our DFT code", "energy_above_hull_meV_per_atom": 171, "magnetic_order": "none"}, "run_times": {"this_property": ["Our DFT code, r²SCAN+U+rVV10 single point with density of states (74 atoms, 36 k-points, 280-point k-mesh for the density of states): 8.5 min on 16 vCPUs (Intel Xeon)."]}}